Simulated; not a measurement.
{"formula": "Ag2TeO3", "space_group": "P2_1/c", "property": "elastic stiffness", "method": {"name": "r²SCAN, from the stresses under strains of about 1% with the atoms relaxed, at 0 K", "program": "dft", "known_error": "In our tests of r²SCAN on semiconductors and insulators without moments, the bulk modulus was typically 6% from the measured one (167 crystals), and the shear modulus 4%, mostly too high (57)."}, "notes": ["The constants are the independent ones, in Voigt's notation, with x along a and y in the plane of a and b.", "The first three moduli are a polycrystal's, as Hill's means of Reuss's and Voigt's bounds, and they give the sound speeds and the Debye temperature. The hydrostatic bulk modulus is a single crystal's, in the limit of zero pressure. The minimum conductivity is Cahill's estimate of what vibrations alone would carry in the same solid fully disordered, at high temperature, and isn't the crystal's.", "An elastically stable crystal can still have unstable vibrations.", "The values leave out spin–orbit coupling.", "The remaining notes are on the crystal's structure and ground state.", "r²SCAN puts Cu's and Ag's filled d levels too high, so such a compound's gap is typically 0.8 to 1.5 eV too narrow, and can close."], "values": {"bulk_modulus_GPa": 37.6, "shear_modulus_GPa": 8.4, "young_modulus_GPa": 23.5, "poisson_ratio": 0.4, "elastically_stable": true, "elastic_constants_GPa": {"C11": 57.6, "C12": 37.0, "C13": 30.7, "C22": 43.1, "C23": 33.7, "C33": 44.6, "C44": 11.5, "C55": 7.6, "C66": 12.8, "C15": -5.7, "C25": -4.6, "C35": -0.9, "C46": 0.3}, "density_g_per_cm3": 7.09, "hydrostatic_bulk_modulus_GPa": 36.5, "bulk_modulus_bounds_GPa": [36.5, 38.7], "shear_modulus_bounds_GPa": [7.5, 9.3], "universal_anisotropy_index": 1.3, "bulk_over_shear_modulus": 4.47, "young_moduli_along_x_y_z_GPa": [25.1, 11.8, 17.0], "linear_compressibilities_along_x_y_z_per_TPa": [5.7, 12.2, 9.51], "longitudinal_sound_speed_km_per_s": 2.62, "transverse_sound_speed_km_per_s": 1.09, "mean_sound_speed_km_per_s": 1.23, "debye_temperature_K": 148, "minimum_lattice_thermal_conductivity_W_per_m_K": 0.43}, "structure": {"cell": {"a": 4.912, "b": 10.467, "c": 7.149, "beta": 93.43}, "sites": [["Ag", "4e", 0.2635, 0.0737, 0.3861], ["Ag", "4e", 0.2625, 0.7521, 0.8867], ["Te", "4e", 0.2427, 0.0978, 0.8642], ["O", "4e", 0.1409, 0.611, 0.6277], ["O", "4e", 0.2424, 0.531, 0.1799], ["O", "4e", 0.2753, 0.2377, 0.6997]], "relaxed_in": "r²SCAN", "starting_structure": "a measured one from the Crystallography Open Database"}, "ground_state": {"method": "r²SCAN", "program": "dft", "energy_above_hull_meV_per_atom": 32, "magnetic_order": "none"}, "run_times": {"this_property": ["r²SCAN relaxation in a fixed cell for the elastic constants, 6 runs (24 atoms, 48 k-points): from 32 s (1 step) to 6.8 min (7 steps) on 4 vCPUs, summing to 12 min.", "r²SCAN relaxation in a fixed cell for the elastic constants (24 atoms, 48 k-points, 7 steps): 4 s on one H100 GPU.", "r²SCAN relaxation in a fixed cell for the elastic constants, 2 runs (24 atoms, 48 k-points): 18 s (5 steps) and 35 s (6 steps) on 16 vCPUs.", "Together these used 63 vCPU-minutes and 4 s of an H100."]}}